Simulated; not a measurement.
{"formula": "Mg2SiO4", "space_group": "Fd-3m", "property": "Seebeck coefficient against doping and temperature", "of": {"carriers": "holes"}, "method": {"name": "Boltzmann equation at a constant relaxation time, on r²SCAN's bands with spin–orbit coupling", "program": "The DFT code and BoltzTraP2 26.3.1"}, "notes": ["BoltzTraP2 interpolated the bands from 87 k-points that symmetry leaves distinct, and misses further points near the edges by about 1 meV.", "Each mass is that of one parabolic band with as many holes and the same conductivity or Seebeck coefficient.", "While one sign of carrier conducts, the coefficient depends on how the relaxation time changes with energy, and not on its length. The second set of values has scattering in proportion to the density of states, which in doped crystals missed measurements by more, nearly always falling short, and sometimes had the wrong sign.", "Doping only moves the Fermi level in the static crystal's bands, which is crude at 10²¹ per cm³. Phonon drag and polarons are left out, and whether the crystal can be so doped or so heated isn't calculated.", "The remaining notes are on the crystal's structure and ground state.", "A real form can lie above another if it is made at high pressure or temperature. DFT can also misrank two forms, as r²SCAN puts rutile above anatase, and hcp Co above bcc.", "The gap in r²SCAN is typically 20 to 30% too narrow, by our tests."], "caution": "Some of these results are doubtful; see the notes after them.", "structure": {"origin_choice": 2, "cell": {"a": 8.061}, "sites": [["Mg", "16c", 0, 0, 0], ["Si", "8b", 0.375, 0.375, 0.375], ["O", "32e", 0.2558, 0.2558, 0.2558]], "relaxed_in": "r²SCAN", "starting_structure": "a calculated one from the Materials Project"}, "values": {"net_doping_per_cm3": [1e+18, 1e+19, 1e+20, 1e+21], "seebeck_coefficient_microvolt_per_K": {"300 K": [853, 655, 457, 259], "600 K": [906, 708, 510, 311], "900 K": [935, 737, 538, 340]}, "seebeck_coefficient_with_scattering_by_density_of_states_microvolt_per_K": {"300 K": [832, 634, 436, 241], "600 K": [902, 704, 506, 308], "900 K": [934, 736, 538, 340]}, "conductivity_over_relaxation_time_1e18_per_ohm_m_s": {"300 K": [0.006, 0.06, 0.6, 6.0], "600 K": [0.0053, 0.053, 0.53, 5.2], "900 K": [0.0046, 0.046, 0.46, 4.6]}, "fermi_level_below_the_valence_band_top_eV": {"300 K": [-0.2, -0.14, -0.08, -0.02], "600 K": [-0.45, -0.33, -0.21, -0.08], "900 K": [-0.7, -0.53, -0.35, -0.16]}, "conductivity_mass_in_electron_masses": {"300 K": [4.7, 4.7, 4.7, 4.7], "600 K": [5.4, 5.4, 5.4, 5.4], "900 K": [6.1, 6.1, 6.1, 6.1]}, "seebeck_mass_in_electron_masses": {"300 K": [16, 16, 16, 16], "600 K": [12, 12, 12, 12], "900 K": [10, 10, 10, 10]}, "highest_power_factor_over_relaxation_time_1e10_W_per_m_K2_s": {"300 K": 40, "600 K": 50, "900 K": 53}, "doping_at_that_power_factor_per_cm3": {"300 K": 1e+21, "600 K": 1e+21, "900 K": 1e+21}, "seebeck_coefficient_at_that_power_factor_microvolt_per_K": {"300 K": 259, "600 K": 311, "900 K": 340}, "gap_of_these_bands_eV": 5.96}, "ground_state": {"method": "r²SCAN", "program": "dft", "energy_above_hull_meV_per_atom": 55, "magnetic_order": "none"}, "notes_on_the_results": {"notes": ["The bands have a gap of 5.96 eV, against a gap of 5.96 eV without spin–orbit coupling.", "Within 0.3 eV of their top, the valence bands have maxima at Γ (one valley, shared by 2 bands), at Γ (one valley, 0.02 eV lower), at Γ (one valley, shared by 2 bands, 0.10 eV lower), at Γ (one valley, 0.13 eV lower) and further off at other points. Valleys with a barrier of under 15 meV between them count as one.", "The highest power factor is sought among the dopings of 10¹⁷ to 10²¹ per cm³ that give the coefficient the carriers' own sign, and leave the Fermi level within 0.5 eV of the gap. At 300, 600 and 900 K it is still rising at one of those limits.", "The remaining notes are on the crystal's structure and ground state.", "The crystal lies 55 meV per atom above another structure of this formula, a measured one (COD 9014297) in space group Pnma."], "on_the_method": {"known_error": "In our only tests with gaps over 1 eV in r²SCAN, on three oxides and TiCoSb, whose gaps reach 2.2 eV, it fell short of all 14 measured coefficients, typically by a third."}}, "run_times": {"this_property": ["r²SCAN+SOC single point with band energies, 2 runs (14 atoms, 4×4×4 k-mesh): 7 s (bands at 20 k-points) and 11 s (bands at 85 k-points) on 16 vCPUs (AMD EPYC).", "r²SCAN+SOC single point with band energies (14 atoms, 4×4×4 k-mesh, bands at 10 k-points): 13 s on 4 vCPUs (AMD EPYC).", "BoltzTraP2, band interpolation and Boltzmann transport (14 atoms, 12 bands, 87 irreducible k-points): 7 s on 4 vCPUs (AMD EPYC).", "BoltzTraP2, band interpolation and search for valleys (14 atoms, 12 bands, 87 irreducible k-points): 4 s on 4 vCPUs (AMD EPYC).", "Together these used 6.4 vCPU-minutes."]}}